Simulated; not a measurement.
{"formula": "GdMo5O8", "space_group": "P2_1/c", "property": "refractive index and optical absorption", "method": {"name": "r²SCAN+U by independent particles, moved to HSE06's gap, without excitons, local fields, phonons or spin–orbit coupling", "program": "our DFT code", "known_error": "We have no test on magnets, and in our tests on 54 other crystals with direct gaps over 1.2 eV, it missed the refractive index measured below the gap by 3% on average."}, "notes": ["In a magnet one shift for all transitions is crude, and those within an ion's own shell, which colour many such crystals, are missing. r²SCAN+U misplaces the f levels of Gd, so the transitions from or to them are unreliable.", "The onsets share the error of HSE06's gap. In our one test on a magnet of a 4d or 5d metal HSE06's gap was about 2 eV wider than the measured one, and in 44 magnetic insulators of 3d metals it missed by 0.7 eV on average.", "Coordinates of k are in the reciprocal axes of the conventional cell.", "The remaining notes are on the crystal's structure and ground state.", "In r²SCAN+U, our DFT code puts Mo₂O₃, of which our lists have no measured sample, 0.2 eV per Mo below a mixture of Mo and MoO₂, with the metal at its fitted energy. VASP, whose U acts on other orbitals, puts it 0.1 eV above. So the energy of a reaction in which trivalent Mo changes its valence is unsure by a few tenths of an eV per Mo, which can bear on the energy above the hull.", "The gap in r²SCAN+U may be too narrow, but a U on Mo or W can also open a gap in a crystal that is really a metal.", "r²SCAN+U can choose the wrong magnetic order, or give one to a crystal that really has none."], "caution": "Some of these results are doubtful; see the notes after them.", "structure": {"cell": {"a": 8.182, "b": 8.972, "c": 10.298, "beta": 109.91}, "sites": [["Gd", "4e", 0.204, 0.0171, 0.4631], ["Mo", "4e", 0.1175, 0.6386, 0.4842], ["Mo", "4e", 0.1077, 0.1256, 0.8147], ["Mo", "4e", 0.2961, 0.6368, 0.2802], ["Mo", "4e", 0.3014, 0.1199, 0.1252], ["Mo", "4e", 0.5073, 0.6397, 0.5813], ["O", "4e", 0.095, 0.5043, 0.1415], ["O", "4e", 0.1178, 0.7166, 0.8286], ["O", "4e", 0.0978, 0.2545, 0.4863], ["O", "4e", 0.0858, 0.0006, 0.1444], ["O", "4e", 0.3122, 0.7127, 0.0934], ["O", "4e", 0.2934, 0.2116, 0.3114], ["O", "4e", 0.4842, 0.0044, 0.7577], ["O", "4e", 0.5131, 0.741, 0.9067]], "relaxed_in": "r²SCAN+U (U = 2.7 eV on Mo)", "starting_structure": "a calculated one from the Open Quantum Materials Database"}, "values": {"refractive_index_at_long_wavelengths": 2.79, "electronic_permittivity": 7.78, "refractive_index_at_589_nm": 3.16, "refractive_index_at_589_nm_by_polarisation": {"at 12° from a": 3.07, "along b": 3.08, "at 32° from c": 3.33}, "birefringence_at_long_wavelengths": 0.065, "birefringence_at_589_nm": 0.252, "abbe_number": null, "onset_of_direct_absorption_at_1_per_μm_eV": 1.52, "onset_above_band_gap_eV": 0.02, "onset_of_direct_absorption_at_10_per_μm_eV": 1.92, "direct_absorption_at_589_nm_per_μm": 8.5, "efficiency_of_an_ideal_solar_cell_0.5_μm_thick_by_direct_absorption_percent": 30.7}, "ground_state": {"method": "r²SCAN+U", "program": "our DFT code", "energy_above_hull_meV_per_atom": 200, "magnetic_order": "antiferromagnetic"}, "notes_on_the_results": {"notes": ["Every transition is moved down by 0.10 eV, which makes the least direct gap 1.50 eV, as in HSE06. That is also its band gap.", "The transition across r²SCAN+U's least direct gap, at a point near k = (0.04, 0, −0.26), is weak: its Kane energy 2|p|²/m is 0.10 eV, as a mean over polarisations. The first transition at that point whose mean Kane energy is 1 eV or more lies 2.51 eV higher.", "Some polarisation reaches 1 per μm at 1.50 eV, and at 1.67 eV all of them do, a spread of 0.16 eV. The first polarisation lies along b and the last nearly perpendicular to the bc plane, 90° apart.", "Up to 9 eV, the mean ε₂, smoothed by 0.1 eV, has peaks of 5.2 at 2.8 eV and 6.5 at 7.6 eV.", "Light of 589 nm lies above the direct gap, so the index there is the real part of a complex one, which we haven't tested and which can change fast with the wavelength. The mean index doesn't rise from 656 nm to 486, where it is 3.28 and 3.16, so it has no Abbe number.", "Sunlight (AM1.5G) offers 29.1 mA/cm² above the band gap of 1.50 eV, of which a film 500 nm thick on a mirror, with no reflection at its front, absorbs 27.8. With only the radiative loss of a perfect absorber with that gap, a film's efficiency would be 30.7%.", "HSE06 can hold up moments and open a false gap in a compound of a 4d or 5d metal that is really a metal, as many ruthenates and molybdates are.", "The remaining notes are on the crystal's structure and ground state.", "The crystal's relaxation moved far from the starting structure.", "The lowest calculated mixture of competing phases rests on the fitted energy of Mo, with which that metal's compounds are usually off by 0.1 eV for each of its atoms, and seldom by over 0.3. Alloys and other metal-rich compounds of Mo are left out in r²SCAN+U, and one of them might lower the mixture.", "A U works against bonds between atoms of Mo or W, and favours moments in their place. In this crystal, atoms of Mo or W have moments, and their polyhedra share edges or faces. Not all such neighbours really bond. But if these do, their moments, their couplings and the gap may be false, and a form with shorter bonds may be more stable. An oxide may also seem much more stable than it is: of 36 with such moments, the U lowered the energy above the hull in 28, and by over 100 meV per atom in 11."]}, "run_times": {"this_property": ["Our DFT code, HSE06 single point with band energies, 2 runs (56 atoms, 6 k-points, bands at 8 k-points, spin-polarised): 2.3 to 2.9 min each on 32 vCPUs (AMD EPYC).", "Our DFT code, PBEsol+U single point, 2 runs (56 atoms, 4 k-points, spin-polarised): 24 to 49 s each on 4 vCPUs.", "Our DFT code, PBEsol+U search for the lowest filling of the orbitals (56 atoms, 4 k-points, spin-polarised, light settings): 9.7 min on 4 vCPUs (Intel Xeon 6975P-C).", "Our DFT code, r²SCAN+U single point with independent-particle optics (56 atoms, 60 k-points, 577 bands, k·p interpolation between the k-points, spin-polarised): 5.6 min on 16 vCPUs (AMD EPYC).", "Our DFT code, r²SCAN+U single point with independent-particle optics (56 atoms, 60 k-points, 1 k-point for the optics, 225 empty bands, spin-polarised): 35 min on 16 vCPUs (Intel Xeon).", "Together these used 14 vCPU-hours."]}}